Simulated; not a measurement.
{"formula": "RbAlSi3O8", "space_group": "P-1", "property": "band gap", "method": {"name": "HSE06, without phonons or spin–orbit coupling, but for the values that name the coupling", "program": "dft"}, "notes": ["Coordinates of k are in the reciprocal axes of the conventional cell."], "values": {"band_gap_eV": 6.8, "gap_type": "indirect", "valence_top_at": "zone-boundary point k = (0.5, 0, −0.5)", "conduction_bottom_at": "Γ", "least_direct_gap_eV": 6.88, "least_direct_gap_at": "Γ", "band_gap_with_spin_orbit_eV": 6.8}, "structure": {"cell": {"a": 7.274, "b": 7.732, "c": 7.993, "alpha": 111.41, "beta": 104.64, "gamma": 104.21}, "sites": [["Rb", "2i", 0.1417, 0.2958, 0.2873], ["Al", "2i", 0.2167, 0.8179, 0.2028], ["Si", "2i", 0.2323, 0.1976, 0.8262], ["Si", "2i", 0.3395, 0.6, 0.8445], ["Si", "2i", 0.35, 0.8351, 0.6036], ["O", "2i", 0.0177, 0.1509, 0.8514], ["O", "2i", 0.2192, 0.6628, 0.9826], ["O", "2i", 0.2385, 0.9898, 0.683], ["O", "2i", 0.2551, 0.7239, 0.3708], ["O", "2i", 0.2735, 0.3567, 0.7376], ["O", "2i", 0.2805, 0.6568, 0.6667], ["O", "2i", 0.406, 0.056, 0.3016], ["O", "2i", 0.4126, 0.2953, 0.0411]], "relaxed_in": "r²SCAN", "starting_structure": "a calculated one from the Materials Project"}, "ground_state": {"method": "r²SCAN", "program": "dft", "energy_above_hull_meV_per_atom": 0, "band_gap_eV": 5.66, "magnetic_order": "none"}, "notes_on_the_results": {"notes": ["Spin–orbit coupling doesn't change the gap in r²SCAN on this structure, and so is taken not to change HSE06's."], "on_the_method": {"known_error": "In our tests on 19 crystals other than halides to which it gave over 6 eV, HSE06 missed the measured gap, mostly an edge of absorption, by 0.65 eV on average, and was usually too narrow."}}, "run_times": {"this_property": ["HSE06 single point with band energies (26 atoms, 18 k-points, bands at 7 k-points): 14 s on 16 vCPUs (AMD EPYC 9R45).", "r²SCAN+SOC single point with band energies (26 atoms, 36 k-points, with a search for the band edges over many further k-points): 23 s on 16 vCPUs (Intel Xeon).", "Together these used 9.9 vCPU-minutes.", "Of these, the runs added for a study of the band edges with spin–orbit coupling (methods run: r²SCAN+SOC) used 6.1 vCPU-minutes.", "A calculation may also rest on runs that weren't added for it."]}}